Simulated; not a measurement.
{"step": "cyclo[CH2CH2CHCHCH]* → CpH* + H*", "abbreviations": {"CpH": "cyclopentadiene, C5H6"}, "face": "ZrSi₂(021)", "about": "Part of a network of reactions for the thermal atomic layer deposition of ZrSi2 on itself. The slab was cut from the crystal at rev-vdW-DF2's lattice (a = 3.698, b = 14.789, c = 3.674 Å), and is 8.9 Å thick, with its lowest 56% of atoms held and Si outermost. In rev-vdW-DF2 it had the lowest surface energy, by only 2.8%, of 36 endings of 9 low-index faces that aren't polar, each in its smallest cell, at chemical potentials midway between those of the film's equilibria with its two neighbouring solids. In rev-vdW-DF2's tests of this slab with Cl, CO and an adatom, a finer k-mesh than the energies' moved an energy of adsorption by up to 0.02 eV (1.3%), a wider cell (where the site was the same) by 0.03 eV (2.3%), and more held layers by 0.10 eV (7.1%), where the percentages are of those energies' mean size. By rev-vdW-DF2's static energies this ending would take up more Si even at the film's Si-poor limit, so a lone fragment here binds to a face that would probably be partly covered.", "method": "Plane-wave PAW DFT in our DFT code. rev-vdW-DF2 made the structures and vibrations, from starts that learned potentials proposed, and r²SCAN+rVV10, optB88-vdW and RPBE are single points on those structures. optB88-vdW is close kin to rev-vdW-DF2, so their agreement shows little, and RPBE has no dispersion, so it binds large fragments too weakly. A star marks what is adsorbed. Each fragment is alone in its cell on a clean face, where a film that grows is crowded and rough. Energies are electronic, with no zero-point energy unless they say so. The slab is Zr18Si36, with its lowest 30 atoms held, in a cell of 0.92 nm² by 25 Å, with a dipole correction. Its k-mesh is 2×2 shifted for structures and 3×3 for energies, which are extrapolated from a Gaussian smearing of 0.2 eV. Each energy had a search for lower electronic states. rev-vdW-DF2's also tested for a magnet, and the other methods have spin only where it found one. Wavenumbers are with the slab held still, so by the reduced mass the stretch of a bond to one of its atoms is too low, by up to about half where that atom is much the lighter. Reactants and products are each at their lowest found, and apart, from runs that aren't among those timed here. Atoms count as bonded within 1.22 times the sum of their covalent radii plus 0.1 Å, and hollows of different stacking aren't told apart.", "search": "The learned potential PET-MAD began 18 scans and 40 guesses with the bonds half made, and refined the lowest, which it also tried at 24 other places. Another learned potential climbed from 32 copies of the lowest tops. DFT tried 3 of the lowest paths, and a lower one may exist. Moves between sites and conformers are taken to be faster than the step. One calculator jumped between all these structures, which is the likely cause of any warning on its trajectory's energy.", "known_errors": ["Against 15 barriers of small molecules on Ru, Rh, Ir and NiAl, derived from measurements (three are those of functionals that match molecular beams, one of them RPBE), the mean absolute error was 0.41 eV (46% of the mean size) in rev-vdW-DF2, 0.50 (55%) in r²SCAN+rVV10, 0.35 (39%) in optB88-vdW and 0.16 (18%) in RPBE. On average rev-vdW-DF2 put the 7 from the gas 0.56 eV (77%) too low, the 5 splittings on the surface 0.29 eV (31%) too low and the 3 recombinations 0.28 eV (22%) too high. In rev-vdW-DF2, 29 differences between them of over 0.2 eV (0.87 on average) were 58% off, and 86% had the right sign. So rev-vdW-DF2 missed our pass mark (0.2 eV and 25%, with differences under 50% off and 85% right in sign). RPBE met it. Trends between faces are barely tested. No measured case had a halogen, a precursor or a large ligand, or was on Mo or a silicide.", "A random 162 steps were searched again on PET-MAD alone, about three times as hard and from another seed. In rev-vdW-DF2 its top was over 0.1 eV lower (about 14% of a typical barrier) in 24, and that much higher in 11. Only 10 of the lower ones were converged saddles that lead to the products, and those were at most 0.5 eV lower.", "As a test of the program alone, VASP made r²SCAN+rVV10 single points on the same structures for 1099 steps of smaller fragments without spin. Its barriers differed from our DFT code's by a mean 0.004 eV (0.6% of their mean size), and by at most 0.03."], "outcome": "The top is a saddle that was converged on DFT's forces, with a negative curvature along its mode. DFT relaxations from its two sides gave the structures before and after it. Those could stop at 0.05 eV/Å, so either may be a shelf and no true minimum.", "top_above_the_reactants_eV": {"rev-vdW-DF2": 1.1, "r²SCAN+rVV10": 1.18, "optB88-vdW": 1.17, "RPBE": 1.19, "range": "0.09 eV, 8% of their mean size (0.08 eV without RPBE)"}, "reaction_energy_eV": {"rev-vdW-DF2": -0.13, "r²SCAN+rVV10": -0.26, "optB88-vdW": -0.07, "RPBE": 0.08, "range": "0.34 eV, 252% of their mean size (0.19 eV without RPBE)", "signs": "differ, but only by RPBE's"}, "rates": {"about": "By transition-state theory, at kT/h over the highest in free energy of the top and the two sides, with no tunnelling, diffusion or count of equivalent paths. Where two fragments meet, a constant is per site, and is to be multiplied by both coverages. The adsorbate's atoms vibrate harmonically on a rigid slab, with imaginary modes and those under 50 cm⁻¹ raised to that, which understates the entropy of what is loosely bound.", "°C": [200, 300, 400], "forward": {"rev-vdW-DF2_zero_point_change_to_the_top_eV": -0.19, "rev-vdW-DF2_prefactor_over_the_top_at_300_°C_per_s": "6.0e+12", "log10_rate_constant_per_s": {"rev-vdW-DF2": [3.0, 4.8, 6.0], "r²SCAN+rVV10": [2.2, 4.1, 5.5], "optB88-vdW": [2.3, 4.2, 5.5], "RPBE": [2.0, 4.0, 5.3], "range": [1.0, 0.8, 0.7], "range_without_RPBE": [0.8, 0.7, 0.5]}}, "backward": {"rev-vdW-DF2_zero_point_change_to_the_top_eV": -0.05, "rev-vdW-DF2_prefactor_over_the_top_at_300_°C_per_s": "2.1e+13", "log10_rate_constant_per_s": {"rev-vdW-DF2": [0.6, 2.9, 4.5], "r²SCAN+rVV10": [-1.6, 1.1, 2.9], "optB88-vdW": [0.5, 2.8, 4.4], "RPBE": [1.9, 4.0, 5.4], "range": [3.5, 2.9, 2.5], "range_without_RPBE": [2.2, 1.8, 1.6]}}}, "in_rev-vdW-DF2": {"apart": {"cyclo[CH2CH2CHCHCH]*": "C to 1 Zr; C to 1 Si", "CpH*": "C to 1 Si (×2)", "H*": "H to 1 Si and 1 Zr"}, "along_the_path": {"before": {"eV_against_the_top_on_the_structures_mesh": -0.96, "parting_C5–H6_Å": 1.11, "bonded": "C to 1 Si and 1 Zr; H to 1 Zr"}, "top": {"eV_against_the_top_on_the_structures_mesh": 0.0, "parting_C5–H6_Å": 1.76, "bonded": "H to 1 Si and 1 Zr; C to 1 Si"}, "after": {"eV_against_the_top_on_the_structures_mesh": -0.23, "parting_C5–H6_Å": 2.63, "bonded": "C to 1 Si; H to 1 Si and 1 Zr; C to 1 Si and 1 Zr; H to 1 Zr"}}, "at_the_top": {"bonds_to_the_slab_Å": {"H6–Si(s)": [1.85], "H6–Zr(s)": [2.12], "C11–Si(s)": [2.03]}, "own_bonds_Å": {"C1–C3": 1.4, "C3–C5": 1.4, "C5–C8": 1.5, "C1–C11": 1.48, "C8–C11": 1.53}, "bader_charge_e": -0.8, "bader_charges_e": {"C1": -0.12, "C3": -0.02, "C5": -0.05, "C8": 0.04, "C11": -0.53}, "work_function_eV": {"clean": 4.95, "with_it": 4.13}, "d_band_centre_of_the_bonded_atoms_when_clean_eV": 1.29, "largest_move_of_a_slab_atom_Å": 0.17, "wavenumbers_cm-1": "624i 70 91 123 167 265 304 485 549 707 736 774 795 832 876 908 915 939 985 1046 1059 1075 1116 1163 1177 1236 1290 1397 1411 1426 2843 2881 2952 3092 3112 3127", "structure_Å": "C1 0.00 0.00 1.73; H2 0.58 0.92 1.65; C3 0.39 -1.19 2.36; H4 1.40 -1.40 2.71; C5 -0.66 -2.11 2.28; H6 -0.53 -2.31 0.53; H7 -0.64 -3.12 2.67; C8 -1.93 -1.36 1.98; H9 -2.39 -1.01 2.93; H10 -2.69 -1.94 1.44; C11 -1.38 -0.14 1.23; H12 -1.99 0.79 1.24; Zr(s) -0.04 -3.39 -1.24; Si(s) -0.65 -0.81 -0.55"}}, "run_times": ["a search for a fragment's poses with the learned potential PET-MAD (66 atoms): 512 s on 16 vCPUs (Intel Xeon).", "a search for a step's saddles with the learned potential PET-MAD (66 atoms): 897 s on 16 vCPUs (Intel Xeon).", "rev-vdW-DF2 search for a saddle and its ends in our DFT code, with the learned potential PET-MAD choosing the steps, 2 runs (66 atoms): 371 to 691 s each on 16 vCPUs (AMD EPYC, Intel Xeon).", "rev-vdW-DF2 relaxation of a slab in our DFT code (54 atoms): 18 s on 16 vCPUs (AMD EPYC).", "rev-vdW-DF2 single point on a slab in our DFT code, with a search for lower electronic states, 3 runs (54 to 66 atoms): 11 to 97 s each on 16 vCPUs (AMD EPYC).", "r²SCAN+rVV10 single point on a slab in our DFT code, with a search for lower electronic states, 2 runs (54 to 66 atoms): 66 to 105 s each on 16 vCPUs (AMD EPYC, Intel Xeon).", "optB88-vdW single point on a slab in our DFT code, with a search for lower electronic states, 2 runs (54 to 66 atoms): 35 to 50 s each on 16 vCPUs (AMD EPYC, Intel Xeon).", "RPBE single point on a slab in our DFT code, with a search for lower electronic states, 2 runs (54 to 66 atoms): 16 to 32 s each on 16 vCPUs (AMD EPYC, Intel Xeon).", "searches for saddles and their ends with a learned potential, and not DFT (66 atoms): 29 s on one shared H100.", "rev-vdW-DF2 force constants of an adsorbate by finite differences in our DFT code, 2 runs (66 atoms): 216 to 283 s each on 16 vCPUs (AMD EPYC)."]}